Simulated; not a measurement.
{"formula": "NiGeTeO6", "space_group": "P-31c", "property": "altermagnetism and spin splitting", "method": {"name": "r²SCAN+U (U = 2.4 eV on Ni)", "program": "dft", "known_error": "Its classing of a given order agreed with a second analysis for all 137 antiferromagnets in our tests, and r²SCAN overstated the largest splitting by 40% in the one metal that we set against photoemission (Yang et al., arXiv:2405.12575)."}, "notes": ["These values belong to the calculated collinear order, which may well not be the real one, and another order would have others.", "In the calculated order, spins are opposed in all of the Ni–Ni pairs at 4.45 Å and in none at 4.97 Å. The real crystal's pattern can be another.", "A mean splitting is over a k-mesh with points where symmetry allows no splitting, which in our tests made it typically 5% too low, and can hide most of a small one.", "The remaining notes are on the crystal's structure and ground state.", "In our tests on oxides of divalent Mn or Ni, the gap in r²SCAN with a U was mostly too narrow, by up to 1.8 eV.", "r²SCAN+U can choose the wrong magnetic order, or give one to a crystal that really has none."], "structure": {"cell": {"a": 4.97, "c": 8.908}, "sites": [["Ni", "2b", 0, 0, 0], ["Ge", "2c", "1/3", "2/3", 0.25], ["Te", "2d", "2/3", "1/3", 0.25], ["O", "12i", 0.005, 0.3579, 0.1335]], "relaxed_in": "r²SCAN+U (U = 2.4 eV on Ni)", "starting_structure": "a calculated one from the Alexandria database"}, "values": {"is_altermagnet": true, "largest_spin_moment_within_a_sphere_μB": 1.76, "wave_type": "g", "mean_splitting_in_the_top_1_eV_of_filled_states_eV": 0.007, "mean_splitting_in_the_bottom_1_eV_of_empty_states_eV": 0.011, "largest_splitting_in_those_filled_states_eV": 0.054, "is_clearly_below_other_sorts_of_order": null, "best_other_order_less_best_altermagnet_meV_per_magnetic_atom": 1.8}, "ground_state": {"method": "r²SCAN+U", "program": "dft", "energy_above_hull_meV_per_atom": 18, "magnetic_order": "antiferromagnetic"}, "notes_on_the_results": {"notes": ["It is an altermagnet, of g-wave type. No translation or inversion takes one spin's atoms to the other's, but a twofold rotation does. So the two spins' bands are split, with a sign that changes across four surfaces through Γ. Of the orders that were searched, the best that isn't an altermagnet lies 1.8 meV per Ni higher. That compares the best order of each sort on the structure and k-points of the search's rougher runs, and so leaves out what each gains by relaxing. An order that alternates from cell to cell is no altermagnet. For each of the 3 distinct ways to double the cell, the one that is most like this order was also run, with no atom moved from this order's own relaxed structure. The lowest of those, which alternates across the (001) planes, lies 2.8 meV per Ni higher. The energy that is given for the best other order counts the lowest of the doubled cells too.", "The splittings leave out spin–orbit coupling, and are between each band and the same band of the other spin at its k-point. The largest splitting found in the top 1 eV of the filled states is 0.054 eV, between −0.76 and −0.70 eV from the valence top, at a point near k = (0.28, 0.11, 0.22). Bands are paired in order of energy, which understates a splitting where they cross. Here k is in the reciprocal axes of the conventional cell."]}, "run_times": {"this_property": ["r²SCAN+U single point, 4 runs (spin-polarised): from 12 s (18 atoms, 144 k-points) to 36 s (36 atoms, 72 k-points) on 16 vCPUs (AMD EPYC), summing to 93 s."]}}